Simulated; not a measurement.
{"formula": "Ca2PtO4", "space_group": "Imma", "property": "Bader charges", "method": {"name": "r²SCAN, with Bader's analysis of the density", "program": "our DFT code", "known_error": "In our tests on over 100 crystals, our DFT code's and VASP's mean charges of an element differed by 0.01 e in the median, and by about 0.3 e at most, in perchlorates, where our DFT code's match a calculation with all the electrons."}, "notes": ["Sites are numbered by element in the order of the structure's list, and are given only where an element's atoms differ by 0.05 e or more.", "A Bader charge is not an oxidation state: in a salt it's usually smaller, and in an alloy it also counts how the atoms share the space.", "Our own script averages the atoms' charges, and gives any maximum of the density on a bond between two like atoms of a non-metal or metalloid to those atoms.", "The values leave out spin–orbit coupling.", "The remaining notes are on the crystal's structure and ground state.", "In our tests on compounds of Rh, Ir, Pd, Pt or Au with oxygen or a halogen, the gap in r²SCAN was typically 30 to 50% narrower than HSE06's, which may itself be too wide."], "caution": "The crystal's structure or ground state is in some doubt; see the notes after the results.", "structure": {"cell": {"a": 6.401, "b": 6.583, "c": 9.351}, "sites": [["Ca", "4a", 0, 0, 0], ["Ca", "4e", 0, 0.25, 0.6105], ["Pt", "4c", 0.25, 0.25, 0.25], ["O", "8h", 0, 0.0512, 0.2529], ["O", "8i", 0.24, 0.25, 0.0324]], "relaxed_in": "r²SCAN", "starting_structure": "a guess, made by putting other elements into another crystal's structure, and relaxing or resizing it with learned potentials"}, "values": {"mean_charges_e": {"Ca": 1.56, "Pt": 1.54, "O": -1.17}, "charges_of_unlike_sites_e": {"O1": -1.07, "O2": -1.26}, "mean_basin_volumes_Å3": {"Ca": 12.9, "Pt": 13.5, "O": 14.8}}, "ground_state": {"method": "r²SCAN", "program": "our DFT code", "energy_above_hull_meV_per_atom": 94, "magnetic_order": "none"}, "notes_on_the_results": {"notes": ["The remaining notes are on the crystal's structure and ground state.", "The crystal lies 94 meV per atom above another structure of this formula, one from OQMD in space group Pbam."]}, "run_times": {"this_property": ["Our DFT code, r²SCAN single point with Bader charges (14 atoms, 192 k-points): 22 s on 4 vCPUs (Intel Xeon)."]}}